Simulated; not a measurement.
{"material": "amorphous SiO₂/largely crystalline HfO₂ with an oxide layer of 75% Ti and 25% Sr", "family": "dipole layers between amorphous silica and largely crystalline hafnia", "design": {"dopant": "Ti", "codopant": "Sr", "share": 25}, "added_cations_1e14_per_cm2": {"Sr": 1.81, "Ti": 5.44}, "method": "Learned potentials made this structure. NEP89 quenched the two films, and PET-MAD relaxed them, and then, with every mass set to 25 u, melted the middle of the stack at 5000 K, held it at 3200 K for 4.5 ps, cooled it to 1400 K in 9 ps and then to 100 K, and relaxed it. r²SCAN at 500 eV (PAW, Γ point, dipole correction) then relaxed it for up to 12 steps, towards 0.12 eV/Å. Atoms tagged 0 stayed where the potentials put them, and those tagged 2 moved as one body. The undoped stacks' and crystalline oxides' values were calculated beforehand in the DFT code, with the same PAW files. A threshold shift is the vacuum step of a blank, which is the same stack with a layer of HfO₂, less this stack's.", "check_against_measurements": "This method missed its check: for six elements, differences between mean shifts were 0.32 V off, where 0.25 was allowed and predicting no change gives 0.44. That supports a large change's direction, and not its size. The other quantities are unchecked. Measured with Sr alone, in other stacks: the most negative of five caps of unknown dose (Kirsch et al., Applied Physics Letters, 2008), whose shifts were 0.25 to 0.6 V in size (Sivasubramani et al., VLSI Symposium 2007). Measured with Ti alone, in other stacks: about +0.25 V for 1 nm of its oxide (Maeng et al., Applied Physics Letters 96, 082905, 2010).", "limits": "There is no silicon channel, gate metal or fixed charge, and the layer was put at the interface by hand. The potentials have no explicit long-range electrostatics. PET-MAD's energies favour large dipoles more than r²SCAN's do, so it probably exaggerates differences between layers. The slab's free faces can set its gap. The melt's height is fixed by an assumed volume for each oxide, which the added thickness mostly repeats.", "note": "This is one small glass. Its step scatters from glass to glass by 0.6 to 1.2 V, depending on the layer, so only the mean of many is a prediction. A state's shares are as the DFT code divides it among the atoms, and another division would give other shares.", "zero_of_the_shifts": "The blank only adds HfO₂ to HfO₂, which should shift nothing, yet its vacuum step lies 0.26 ± 0.05 V from that of the stack with no layer, for an unknown cause. So the zero of these shifts is unsure by about that much, and those from the blank were mostly more negative than the measured ones.", "threshold_shift_of_all_cells_V": {"mean": -0.443, "standard_error": 0.079, "cells": 128, "mean_from_the_stack_with_no_layer": -0.178}, "r2SCAN": {"vacuum_step_hafnia_less_silica_eV": -3.139, "slab_gap_eV": 1.447, "highest_filled_state_shares": {"O": 0.94, "Si": 0.04, "Hf": 0.0, "Ti": 0.0, "Sr": 0.02}, "lowest_empty_state_shares": {"O": 0.23, "Si": 0.0, "Hf": 0.03, "Ti": 0.74, "Sr": 0.0}, "threshold_shift_V": 2.112, "largest_force_left_eV_per_angstrom": 0.085, "dopants": {"Sr": {"effective_coordination_number": 5.03, "oxygen_bond_angstrom": 2.498, "share_of_its_oxygens_on_Si": 0.45, "share_of_its_oxygens_on_Hf": 0.36}, "Ti": {"effective_coordination_number": 4.22, "oxygen_bond_angstrom": 1.869, "share_of_its_oxygens_on_Si": 0.35, "share_of_its_oxygens_on_Hf": 0.52}}, "Si_O_Si_bridges": 41, "oxygens_on_one_Si": 14, "O_O_bonds": 0}, "structure_from_the_learned_potentials": {"cell_angstrom": [10.5, 10.5, 29.0], "elements": "O Si O Si O O O O O O Si O Si O O O O Si O Si O O O Si O O Si O O O O Si Si Si O O Si O Si O O O O O O O Si Si Si O Si O Si Si O Si O O O O Si O Si Si O O O O O O Si O O Hf O O O O O O O Hf O O Hf O O Hf Hf Hf Hf O O O O O Hf O O O O O Hf O Hf Hf Hf O Hf O Hf Hf O O O Hf O Hf Hf O O O O Hf O O O O O O Hf O O Hf O O Hf O O Hf Hf O O O Ti Sr O Ti O O O O O O O Ti Ti Ti O O O O Sr O O Ti", "tags": "1000110001011011010110111001100111110001110011100010011110000100000001001121121222111222111222112121122121211221121121122122122221122211211222111111111111111111111111", "positions_angstrom": [[1.245, 3.491, 10.311], [8.499, 0.38, 6.588], [6.005, 5.307, 8.18], [9.253, 5.872, 7.123], [7.671, 1.388, 14.033], [5.638, 2.374, 13.098], [2.183, 1.842, 8.368], [8.112, 10.235, 8.031], [0.698, 2.908, 6.448], [6.135, 9.173, 9.748], [9.8, 2.844, 7.295], [9.355, 5.015, 10.335], [1.01, 2.084, 9.49], [5.594, 0.103, 7.561], [6.371, 10.331, 12.199], [9.109, 2.339, 11.137], [1.512, 9.627, 8.037], [5.567, 10.311, 10.798], [10.091, 1.973, 8.632], [8.946, 6.632, 10.057], [4.53, 4.183, 10.092], [7.318, 10.379, 5.576], [6.236, 1.014, 9.88], [3.962, 4.731, 11.487], [5.87, 7.844, 14.562], [7.854, 5.862, 6.29], [1.434, 7.113, 6.274], [9.469, 10.127, 11.55], [2.882, 8.287, 10.003], [1.994, 0.681, 6.008], [9.397, 4.352, 7.661], [10.35, 8.796, 11.891], [10.114, 1.136, 11.731], [1.662, 4.205, 11.7], [7.553, 6.861, 10.745], [0.617, 4.429, 12.885], [5.011, 2.874, 6.373], [5.503, 6.865, 6.073], [4.252, 7.87, 6.08], [7.101, 3.65, 9.897], [1.434, 9.18, 11.918], [0.888, 1.028, 10.671], [9.069, 6.907, 8.386], [4.816, 9.271, 5.365], [10.077, 7.589, 10.832], [3.106, 3.512, 12.356], [8.405, 3.79, 10.85], [2.5, 8.381, 8.429], [2.096, 2.129, 6.764], [8.59, 2.023, 6.565], [2.982, 9.032, 11.477], [5.71, 4.23, 5.792], [5.738, 3.947, 9.056], [2.629, 6.211, 15.939], [7.893, 4.235, 12.359], [6.26, 0.898, 13.384], [1.16, 6.321, 15.216], [1.685, 7.072, 7.893], [0.053, 6.23, 6.155], [9.991, 10.393, 6.282], [1.025, 9.971, 6.507], [2.554, 5.535, 11.25], [6.66, 10.376, 8.743], [6.28, 5.552, 6.579], [3.852, 8.416, 7.547], [5.303, 1.534, 5.491], [3.381, 3.003, 6.339], [5.571, 2.79, 7.917], [1.128, 8.597, 5.679], [0.065, 1.422, 13.21], [5.718, 0.02, 5.938], [2.946, 6.941, 5.588], [0.992, 2.617, 19.557], [8.262, 9.157, 17.856], [6.271, 9.123, 21.816], [9.605, 5.146, 17.972], [2.292, 5.795, 17.544], [6.268, 3.876, 21.817], [0.796, 8.968, 16.114], [8.021, 3.55, 23.628], [8.021, 8.802, 23.629], [4.519, 4.991, 22.11], [0.987, 0.077, 19.956], [10.137, 8.165, 18.762], [9.822, 1.322, 19.495], [9.77, 9.125, 21.812], [1.027, 1.108, 23.575], [8.019, 10.239, 22.102], [0.929, 3.991, 17.918], [2.75, 1.58, 19.495], [4.6, 3.822, 14.171], [9.773, 1.15, 21.621], [4.521, 1.108, 23.575], [2.767, 3.878, 21.818], [4.977, 5.2, 12.629], [4.771, 2.457, 16.021], [4.521, 10.238, 22.103], [9.315, 6.06, 14.592], [1.018, 3.548, 23.635], [7.684, 7.455, 18.978], [6.142, 4.673, 17.982], [6.27, 6.401, 21.626], [2.769, 7.654, 23.207], [6.421, 4.342, 14.746], [2.769, 2.401, 23.202], [8.043, 3.696, 18.259], [9.77, 2.404, 23.203], [2.684, 0.248, 17.997], [1.035, 9.432, 18.006], [1.015, 8.801, 23.629], [1.02, 4.989, 22.11], [9.564, 6.456, 19.476], [4.783, 7.388, 18.776], [2.772, 1.154, 21.615], [8.149, 10.4, 19.925], [2.863, 6.392, 19.428], [4.516, 3.548, 23.631], [6.184, 6.144, 19.452], [4.231, 9.276, 18.331], [9.773, 3.873, 21.816], [8.013, 1.111, 23.573], [9.697, 2.633, 17.815], [1.026, 6.361, 23.579], [1.019, 10.241, 22.102], [7.972, 5.081, 19.953], [2.774, 6.404, 21.623], [2.768, 9.129, 21.82], [9.769, 6.4, 21.625], [8.022, 6.36, 23.581], [8.814, 8.083, 16.301], [6.409, 1.079, 19.529], [6.268, 1.151, 21.617], [4.521, 8.798, 23.629], [6.271, 7.652, 23.207], [4.486, 10.424, 19.998], [8.016, 2.456, 19.794], [9.77, 7.656, 23.204], [4.414, 5.199, 20.017], [4.623, 9.739, 16.457], [6.268, 2.403, 23.2], [8.022, 4.99, 22.108], [4.52, 6.358, 23.585], [1.016, 5.488, 19.834], [3.51, 4.982, 15.354], [7.613, 3.292, 13.878], [7.209, 6.605, 13.02], [7.634, 10.428, 16.254], [0.003, 4.702, 14.61], [4.741, 2.314, 19.323], [9.816, 0.066, 17.862], [3.968, 10.319, 11.07], [6.619, 2.101, 17.653], [2.925, 3.222, 18.05], [9.074, 3.461, 14.915], [0.906, 3.773, 15.988], [5.999, 0.543, 16.334], [4.46, 8.7, 14.618], [10.173, 7.71, 15.131], [3.39, 7.612, 15.83], [5.383, 0.152, 14.514], [9.948, 8.406, 13.456], [3.742, 8.504, 12.839], [9.829, 1.108, 15.353], [6.249, 10.005, 18.224], [2.458, 8.28, 18.945], [4.796, 3.249, 17.648]]}, "structure_after_r2SCAN": {"cell_angstrom": [10.5, 10.5, 29.0], "elements": "O Si O Si O O O O O O Si O Si O O O O Si O Si O O O Si O O Si O O O O Si Si Si O O Si O Si O O O O O O O Si Si Si O Si O Si Si O Si O O O O Si O Si Si O O O O O O Si O O Hf O O O O O O O Hf O O Hf O O Hf Hf Hf Hf O O O O O Hf O O O O O Hf O Hf Hf Hf O Hf O Hf Hf O O O Hf O Hf Hf O O O O Hf O O O O O O Hf O O Hf O O Hf O O Hf Hf O O O Ti Sr O Ti O O O O O O O Ti Ti Ti O O O O Sr O O Ti", "tags": "1000110001011011010110111001100111110001110011100010011110000100000001001121121222111222111222112121122121211221121121122122122221122211211222111111111111111111111111", "positions_angstrom": [[1.203, 3.553, 10.163], [8.499, 0.38, 6.588], [6.005, 5.307, 8.18], [9.253, 5.872, 7.123], [7.464, 1.202, 13.937], [5.453, 2.166, 12.92], [2.183, 1.842, 8.368], [8.112, 10.235, 8.031], [0.698, 2.908, 6.448], [6.092, 9.1, 9.644], [9.8, 2.844, 7.295], [9.309, 5.019, 10.344], [1.006, 2.092, 9.456], [5.594, 0.103, 7.561], [6.354, 10.084, 12.125], [9.09, 2.35, 11.119], [1.512, 9.627, 8.037], [5.522, 10.169, 10.74], [10.091, 1.973, 8.632], [8.928, 6.635, 10.036], [4.5, 4.196, 10.056], [7.318, 10.379, 5.576], [6.204, 0.942, 9.928], [3.877, 4.717, 11.427], [5.638, 7.664, 14.643], [7.854, 5.862, 6.29], [1.434, 7.113, 6.274], [9.453, 10.145, 11.451], [2.832, 8.227, 9.998], [1.994, 0.681, 6.008], [9.397, 4.352, 7.661], [10.29, 8.791, 11.797], [10.091, 1.149, 11.69], [1.569, 4.215, 11.574], [7.556, 6.9, 10.751], [0.466, 4.333, 12.71], [5.011, 2.874, 6.373], [5.503, 6.865, 6.073], [4.252, 7.87, 6.08], [7.082, 3.612, 9.887], [1.374, 9.178, 11.921], [0.911, 1.094, 10.694], [9.069, 6.907, 8.386], [4.816, 9.271, 5.365], [10.1, 7.588, 10.739], [2.984, 3.467, 12.228], [8.371, 3.789, 10.838], [2.5, 8.381, 8.429], [2.096, 2.129, 6.764], [8.59, 2.023, 6.565], [2.908, 8.947, 11.455], [5.71, 4.23, 5.792], [5.738, 3.947, 9.056], [2.36, 5.933, 15.798], [7.768, 4.18, 12.33], [6.091, 0.7, 13.239], [0.948, 6.075, 14.987], [1.685, 7.072, 7.893], [0.053, 6.23, 6.155], [9.991, 10.393, 6.282], [1.025, 9.971, 6.507], [2.485, 5.55, 11.218], [6.66, 10.376, 8.743], [6.28, 5.552, 6.579], [3.852, 8.416, 7.547], [5.303, 1.534, 5.491], [3.381, 3.003, 6.339], [5.571, 2.79, 7.917], [1.128, 8.597, 5.679], [-0.018, 1.403, 13.192], [5.718, 0.02, 5.938], [2.946, 6.941, 5.588], [0.566, 2.245, 19.309], [7.851, 8.799, 17.571], [5.811, 8.744, 21.521], [9.178, 4.812, 17.674], [1.897, 5.462, 17.343], [5.809, 3.497, 21.522], [0.555, 8.677, 15.903], [7.562, 3.171, 23.333], [7.561, 8.423, 23.334], [4.059, 4.612, 21.816], [0.536, -0.289, 19.704], [9.691, 7.818, 18.536], [9.388, 0.982, 19.216], [9.31, 8.746, 21.518], [0.568, 0.729, 23.281], [7.56, 9.86, 21.808], [0.516, 3.664, 17.702], [2.334, 1.217, 19.214], [4.369, 3.587, 14.02], [9.313, 0.771, 21.326], [4.062, 0.729, 23.28], [2.307, 3.498, 21.523], [4.863, 5.099, 12.62], [4.371, 2.189, 15.757], [4.061, 9.859, 21.808], [9.103, 5.858, 14.352], [0.558, 3.169, 23.341], [7.248, 7.068, 18.644], [5.712, 4.324, 17.709], [5.81, 6.022, 21.331], [2.31, 7.275, 22.912], [6.17, 4.058, 14.697], [2.31, 2.022, 22.908], [7.623, 3.348, 17.941], [9.31, 2.025, 22.909], [2.228, -0.093, 17.737], [0.602, 9.082, 17.807], [0.556, 8.422, 23.335], [0.56, 4.61, 21.815], [9.111, 6.09, 19.182], [4.337, 7.057, 18.577], [2.313, 0.775, 21.32], [7.701, 10.031, 19.643], [2.443, 6.072, 19.189], [4.056, 3.169, 23.336], [5.742, 5.784, 19.15], [3.782, 8.916, 17.991], [9.313, 3.494, 21.522], [7.553, 0.732, 23.278], [9.3, 2.301, 17.547], [0.566, 5.982, 23.284], [0.559, 9.862, 21.807], [7.531, 4.713, 19.664], [2.315, 6.025, 21.328], [2.309, 8.75, 21.526], [9.31, 6.021, 21.331], [7.562, 5.981, 23.286], [8.549, 7.814, 16.037], [5.977, 0.71, 19.231], [5.808, 0.772, 21.322], [4.061, 8.419, 23.334], [5.811, 7.273, 22.913], [4.029, 10.045, 19.696], [7.579, 2.098, 19.487], [9.31, 7.277, 22.91], [3.975, 4.82, 19.733], [4.14, 9.628, 16.18], [5.808, 2.024, 22.906], [7.562, 4.611, 21.813], [4.06, 5.979, 23.29], [0.571, 5.112, 19.565], [3.297, 4.725, 15.261], [7.385, 3.121, 13.755], [6.998, 6.544, 12.95], [7.269, 10.105, 16.026], [-0.244, 4.456, 14.406], [4.323, 1.947, 19.027], [9.398, -0.273, 17.607], [3.938, 10.208, 11.104], [6.216, 1.765, 17.37], [2.489, 2.866, 17.812], [8.804, 3.273, 14.828], [0.633, 3.526, 15.78], [5.654, 0.275, 16.093], [4.189, 8.454, 14.546], [9.957, 7.476, 14.903], [3.146, 7.341, 15.846], [5.126, -0.063, 14.288], [9.774, 8.345, 13.313], [3.622, 8.254, 12.756], [9.555, 0.816, 15.184], [5.81, 9.631, 17.937], [2.028, 7.946, 18.719], [4.335, 2.948, 17.384]]}, "run_times": ["melt and quench of 2 cells with the learned potential PET-MAD, 64 runs (166 atoms): 2,059 to 6,243 s each on 4 vCPUs (AMD EPYC, Intel Xeon).", "r²SCAN relaxation, 128 runs (166 atoms): 95 to 902 s each on 16 vCPUs (AMD EPYC, Intel Xeon).", "HSE06 single point, 4 runs (166 atoms): 474 to 616 s each on 16 vCPUs (AMD EPYC)."]}